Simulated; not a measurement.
{"formula": "HgCd7Te8", "space_group": "F-43m", "property": "refractive index and optical absorption", "method": {"name": "r²SCAN with spin–orbit coupling, by independent particles, with the shift that would give HSE06's gap without the coupling, and without excitons, local fields or phonons", "program": "dft", "known_error": "In our tests it missed 15 measured gaps of compounds of Tl, Pb or Bi by 0.4 eV on average, mostly too low, and eight refractive indices were 4% too high."}, "notes": ["Each transition is smeared by 0.1 eV, which limits how well an onset is placed.", "The onsets share the error of HSE06's gap. In our tests on 150 semiconductors to which it gave 1 to 4 eV, HSE06 missed the measured gap by 0.3 eV on average, and was up to about 1 eV too narrow in ionic ones.", "The remaining notes are on the crystal's structure and ground state.", "Without spin–orbit coupling, a narrow gap in r²SCAN+rVV10 of a compound of Sb, Te, Hg or Tl can be too wide as well as too narrow.", "With spin–orbit coupling a gap in r²SCAN+rVV10 is usually too narrow, so it needn't be nearer the real one than the gap without."], "caution": "Some of these results are doubtful; see the notes after them.", "values": {"refractive_index_at_long_wavelengths": 2.79, "electronic_permittivity": 7.77, "refractive_index_at_589_nm": 3.09, "abbe_number": null, "onset_of_direct_absorption_at_1_per_μm_eV": 1.1, "onset_above_band_gap_eV": 0.08, "onset_of_direct_absorption_at_10_per_μm_eV": 2.36, "direct_absorption_at_589_nm_per_μm": 6.8, "efficiency_of_an_ideal_solar_cell_0.5_μm_thick_by_direct_absorption_percent": 28.9}, "structure": {"cell": {"a": 13.037}, "sites": [["Hg", "4a", 0, 0, 0], ["Cd", "4b", 0.5, 0.5, 0.5], ["Cd", "24g", 0.0003, 0.25, 0.25], ["Te", "16e", 0.375, 0.375, 0.375], ["Te", "16e", 0.8747, 0.8747, 0.8747]], "relaxed_in": "r²SCAN+rVV10", "starting_structure": "an ordered model of a disordered alloy, made by putting other elements into a structure from the Materials Project or the Crystallography Open Database and relaxing it with the learned potential PET-OMat"}, "ground_state": {"method": "r²SCAN+rVV10", "program": "dft", "energy_above_hull_meV_per_atom": 2, "magnetic_order": "none"}, "notes_on_the_results": {"notes": ["Every transition is moved up by 0.38 eV, which without the coupling would make the least direct gap 1.28 eV, as in HSE06. The coupling narrows r²SCAN's least direct gap by 0.26 eV, to 0.64 eV, which the shift makes 1.02 eV. It narrows r²SCAN's band gap by 0.26 eV, and the same change turns the 1.28 eV in HSE06 into 1.02 eV.", "Up to 8 eV, the mean ε₂, smoothed, has peaks of 15 at 5.2 eV and 8.8 at 6.4 eV.", "Light of 589 nm lies above the direct gap, so the index there is the real part of a complex one, which we haven't tested and which can change fast with the wavelength. The index rises by 0.1934 from 656 to 486 nm, for an Abbe number of 10.8, which doesn't count, since the crystal absorbs at or near those wavelengths.", "Sunlight (AM1.5G) offers 47.1 mA/cm² above the band gap of 1.02 eV, of which a film 500 nm thick on a mirror, with no reflection at its front, absorbs 43.2. With only the radiative loss of a perfect absorber with that gap, a film's efficiency would be 28.9%.", "Without the coupling, by the same functional and shift, absorption would reach 1 per μm at 1.32 eV, which is 0.04 eV above its band gap of 1.28 eV; at 589 nm the absorption would be 6.0 per μm and the index 3.07; a film's efficiency would be 31.2%.", "The remaining notes are on the crystal's structure and ground state.", "The ground state's band edges weren't searched for again with spin–orbit coupling, so its gap with that may be too wide."]}, "run_times": {"this_property": ["r²SCAN single point, 2 runs (16 atoms): 5 s (16 k-points) and 16 s (4×4×4 k-mesh) on 4 vCPUs (AMD EPYC).", "r²SCAN single point with band energies (16 atoms, 4×4×4 k-mesh, bands at 20 k-points): 15 s on 16 vCPUs (AMD EPYC).", "r²SCAN single point with band energies (16 atoms, 4×4×4 k-mesh, bands at 2 k-points): 23 s on 4 vCPUs (AMD EPYC).", "HSE06 single point with band energies (16 atoms, 3×3×3 k-mesh, bands at 1 k-point): 33 s on 16 vCPUs (AMD EPYC).", "r²SCAN+SOC single point with band energies (16 atoms, 3×3×3 k-mesh, with a search for the band edges over many further k-points): 18 s on 16 vCPUs (AMD EPYC).", "r²SCAN+SOC single point with independent-particle optics (16 atoms, 4×4×4 k-mesh, 16×16×16 k-mesh for the optics, 190 empty bands): 68 min on 32 vCPUs (AMD EPYC).", "r²SCAN single point with independent-particle optics (16 atoms, 4×4×4 k-mesh, 16×16×16 k-mesh for the optics, 95 empty bands): 6.5 min on 16 vCPUs (AMD EPYC).", "r²SCAN single point with independent-particle optics (16 atoms, 4×4×4 k-mesh, 95 empty bands): 7.9 min on 4 vCPUs (AMD EPYC).", "Together these used 39 vCPU-hours."]}}